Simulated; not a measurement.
{"formula": "ScFeAl", "space_group": "Imma", "property": "plasma frequency and Fermi velocity", "method": {"name": "r²SCAN", "program": "The DFT code and BoltzTraP2 26.3.1", "known_error": "In our tests on 28 metals, its plasma frequencies missed the measured ones by 13% in the median and were mostly too high, most of all in the magnets Fe and FeSn, at 1.7 and 2.6 times the measured."}, "notes": ["BoltzTraP2 interpolated the bands from 865 irreducible k-points. The sums over the Fermi surface are at 300 K, without spin–orbit coupling. The plasma frequency is Drude's, unscreened. All electrons are taken to have one mean free path λ, which isn't calculated. Correlations that make electrons heavier are left out.", "These are the figures of the magnetic order that is given, and can change much with that order.", "The remaining notes are on the crystal's structure and ground state.", "r²SCAN puts the magnetic metals Cr, Fe and Co too low in energy beside many of their compounds, so one that has been made can seem unstable, most of all where that element is among its competing phases.", "r²SCAN can give a metal moments that are too large, or that the real one lacks, and can choose the wrong order."], "values": {"plasma_frequency_eV": 3.73, "rms_fermi_velocity_1e5_m_per_s": 3.44, "resistivity_times_mean_free_path_1e-16_ohm_m2": 15.0, "lowest_plasma_frequency_eV": 3.1, "highest_plasma_frequency_eV": 4.01, "resistivity_times_mean_free_path_along_best_axis_1e-16_ohm_m2": 13.1, "resistivity_times_mean_free_path_along_worst_axis_1e-16_ohm_m2": 19.0, "spin_polarisation_of_current_percent": 51}, "structure": {"cell": {"a": 5.131, "b": 5.237, "c": 7.237}, "sites": [["Sc", "4e", 0, 0.25, 0.6168], ["Fe", "4c", 0.25, 0.25, 0.25], ["Al", "4a", 0, 0, 0]], "relaxed_in": "r²SCAN", "starting_structure": "a calculated one from the Alexandria database"}, "ground_state": {"method": "r²SCAN", "program": "dft", "energy_above_hull_meV_per_atom": 4, "magnetic_order": "ferromagnetic"}, "notes_on_the_results": {"notes": ["The plasma frequency is 4.01 eV along b, 4.00 along c and 3.10 along a, with a root mean square of 3.73.", "The resistivity times λ is 13.1 × 10⁻¹⁶ Ω m² along c, 14.0 along b and 19.0 along a, with a harmonic mean of 15.0.", "The mean plasma frequency is 3.24 eV for the majority spin and 1.85 eV for the minority spin, which add in squares. In these sums the two spins have 0.24 and 0.48 states per eV and atom, with root-mean-square velocities of 5.17 and 2.09 × 10⁵ m/s. With one relaxation time, the current's spin polarisation is 51%, in favour of the majority spin."]}, "run_times": {"this_property": ["r²SCAN single point with band energies, 5 runs (6 atoms, 1,024 k-points, spin-polarised): from 13 s (bands at 125 k-points) to 31 s (bands at 865 k-points) on 16 vCPUs, summing to 98 s.", "BoltzTraP2, band interpolation and Boltzmann transport, 3 runs (6 atoms, 10 bands): from 8 s (125 irreducible k-points) to 18 s (865 irreducible k-points) on 4 vCPUs (AMD EPYC), summing to 37 s.", "Together these used 29 vCPU-minutes."]}}